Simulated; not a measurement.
{"formula": "C6H8O4Zn", "space_group": "P-1", "property": "Seebeck coefficient against doping and temperature", "of": {"carriers": "electrons"}, "method": {"name": "Boltzmann equation at a constant relaxation time, on HSE06's bands with spin–orbit coupling", "program": "The DFT code and BoltzTraP2 26.3.1", "known_error": "In our only tests with gaps over 1 eV in r²SCAN, on three oxides and TiCoSb, whose gaps reach 2.2 eV, it fell short of all 14 measured coefficients, typically by a third. Our tests had bands that were fitted to HSE06's levels at fewer k-points. Our checks add no k-points between the lines that a note describes, so a value can occasionally be off by several times what they show, above all where many bands cross near an edge, as in a supercell."}, "notes": ["Each mass is that of one parabolic band with as many electrons and the same conductivity or Seebeck coefficient.", "The values without an axis are for grains of all orientations side by side. In so low a symmetry the axes are the conductivity's principal ones, which are found anew at each doping and temperature.", "While one sign of carrier conducts, the coefficient depends on how the relaxation time changes with energy, and not on its length. The second set of values has scattering in proportion to the density of states, which in doped crystals missed measurements by more, nearly always falling short, and sometimes had the wrong sign.", "Doping only moves the Fermi level in the static crystal's bands, which is crude at 10²¹ per cm³. Phonon drag and polarons are left out, and whether the crystal can be so doped or so heated isn't calculated.", "The remaining notes are on the crystal's structure and ground state.", "Another structure of this formula may hold other molecules, as an isomer does, and then isn't a form of the same compound.", "The gap in r²SCAN+rVV10 is typically 20 to 30% too narrow, by our tests."], "caution": "Some of these results are doubtful; see the notes after them.", "structure": {"cell": {"a": 4.813, "b": 6.594, "c": 11.42, "alpha": 106.17, "beta": 94.13, "gamma": 94.55}, "sites": [["Zn", "2i", 0.2445, 0.2034, 0.0883], ["H", "2i", 0.0859, 0.8032, 0.3346], ["H", "2i", 0.0866, 0.8377, 0.6154], ["H", "2i", 0.1971, 0.4491, 0.5663], ["H", "2i", 0.2551, 1.0009, 0.5372], ["H", "2i", 0.4333, 0.9569, 0.6683], ["H", "2i", 0.4989, 0.3118, 0.5633], ["H", "2i", 0.5087, 0.3539, 0.7851], ["H", "2i", 0.5209, 0.5831, 0.6439], ["C", "2i", 0.0496, 0.1223, 0.827], ["C", "2i", 0.1137, 0.174, 0.7097], ["C", "2i", 0.1933, 0.5639, 0.8187], ["C", "2i", 0.2304, 0.9803, 0.6275], ["C", "2i", 0.3149, 0.3761, 0.7367], ["C", "2i", 0.3867, 0.4334, 0.6206], ["O", "2i", 0.0694, 0.4508, 0.1783], ["O", "2i", 0.1678, 0.0022, 0.1788], ["O", "2i", 0.2219, 0.2008, 0.9199], ["O", "2i", 0.3469, 0.7313, 0.8766]], "relaxed_in": "r²SCAN+rVV10", "starting_structure": "a measured one from the Crystallography Open Database"}, "values": {"net_doping_per_cm3": [1e+18, 1e+19, 1e+20, 1e+21], "seebeck_coefficient_microvolt_per_K": {"300 K": [-673, -475, -283, -119], "600 K": [-761, -563, -365, -173], "900 K": [-802, -603, -405, -209]}, "seebeck_coefficient_with_scattering_by_density_of_states_microvolt_per_K": {"300 K": [-588, -391, -199, -56], "600 K": [-698, -500, -304, -125], "900 K": [-759, -561, -364, -176]}, "seebeck_coefficient_by_axis_microvolt_per_K": {"best conducting": {"300 K": [-672, -474, -282, -121], "600 K": [-758, -560, -362, -169], "900 K": [-794, -596, -398, -200]}, "second": {"300 K": [-678, -481, -289, -120], "600 K": [-765, -567, -369, -177], "900 K": [-803, -605, -406, -210]}, "third": {"300 K": [-668, -470, -276, -110], "600 K": [-766, -568, -371, -186], "900 K": [-827, -629, -431, -241]}}, "conductivity_over_relaxation_time_1e18_per_ohm_m_s": {"300 K": [0.0073, 0.072, 0.7, 5.5], "600 K": [0.0047, 0.047, 0.46, 4.0], "900 K": [0.0035, 0.035, 0.35, 3.1]}, "conductivity_over_relaxation_time_by_axis_1e18_per_ohm_m_s": {"best conducting": {"300 K": [0.013, 0.13, 1.3, 10], "600 K": [0.0086, 0.085, 0.84, 7.3], "900 K": [0.0062, 0.062, 0.61, 5.5]}, "second": {"300 K": [0.0052, 0.051, 0.5, 4.1], "600 K": [0.0035, 0.035, 0.34, 3.0], "900 K": [0.0026, 0.026, 0.26, 2.4]}, "third": {"300 K": [0.0033, 0.033, 0.31, 2.2], "600 K": [0.0021, 0.021, 0.2, 1.7], "900 K": [0.0017, 0.017, 0.16, 1.5]}}, "fermi_level_above_the_conduction_band_bottom_eV": {"300 K": [-0.14, -0.08, -0.01, 0.07], "600 K": [-0.34, -0.23, -0.1, 0.03], "900 K": [-0.57, -0.39, -0.21, -0.02]}, "conductivity_mass_in_electron_masses": {"300 K": [3.9, 3.9, 4.0, 5.1], "600 K": [6.0, 6.0, 6.1, 7.0], "900 K": [8.1, 8.1, 8.2, 9.0]}, "seebeck_mass_in_electron_masses": {"300 K": [4.0, 4.0, 4.1, 4.5], "600 K": [4.0, 4.0, 4.0, 3.8], "900 K": [3.6, 3.6, 3.6, 3.5]}, "highest_power_factor_over_relaxation_time_1e10_W_per_m_K2_s": {"300 K": 8.4, "600 K": 12, "900 K": 14}, "doping_at_that_power_factor_per_cm3": {"300 K": 6e+20, "600 K": 9e+20, "900 K": 1e+21}, "seebeck_coefficient_at_that_power_factor_microvolt_per_K": {"300 K": -154, "600 K": -186, "900 K": -209}, "gap_of_these_bands_eV": 6.92}, "ground_state": {"method": "r²SCAN+rVV10", "program": "dft", "energy_above_hull_meV_per_atom": 102, "magnetic_order": "none"}, "notes_on_the_results": {"notes": ["HSE06's levels were calculated at every k-point. A rough fit to them, from r²SCAN's bands, served only to choose the first of those k-points.", "The bands have a gap of 6.92 eV, against a gap of 5.62 eV in r²SCAN with spin–orbit coupling.", "Within 0.3 eV of their bottom, the conduction bands have minima at Γ (one valley), at the zone-boundary point k = (0.5, 0, −0.5) (one valley, 0.06 eV higher), at a point near k = (0.25, −0.02, 0.39) (2 valleys, 0.15 eV higher) and at the zone-boundary point k = (0, 0, 0.5) (one valley, 0.23 eV higher). Here k is in the reciprocal axes of the conventional cell. Valleys with a barrier of under 15 meV between them count as one. Where two bands cross, the interpolation can make the crossing look like a valley.", "The sums count the calculated bands' states within 1.2 eV of the band edges, with BoltzTraP2's limit on the Fermi function's argument (fd._FD_XMAX) set to 60. For the second set, our script finds the mean squared velocity at each energy in bins of 0.005 meV, on up to eight randomly shifted k-meshes.", "BoltzTraP2 interpolated the bands from 542 k-points that symmetry leaves distinct, and misses further points near the edges by about 1 meV. The crystal's lattice planes lie up to 10.9 Å apart, so each k-point near a band edge was put on a line of 12 across the zone, at right angles to those planes. As a check, the sums were repeated with lines of half as many, and with a Fourier series that is smoother from one line to the next, each time with other random shifts. That changes the given tables of Seebeck coefficients and conductivities by 3% or less, with a coefficient's size taken as at least 86 μV/K and at most 500.", "The highest power factor is sought among the dopings of 10¹⁷ to 10²¹ per cm³ that give the coefficient the carriers' own sign, and leave the Fermi level within 0.5 eV of the gap. At 900 K it is still rising at one of those limits.", "The remaining notes are on the crystal's structure and ground state.", "Another structure of this formula, a measured one (COD 4106603) in space group P2/c, lies 7 meV per atom below the crystal."]}, "run_times": {"this_property": ["r²SCAN single point, 2 runs (38 atoms): 6 s (30 k-points) and 16 s (120 k-points) on 16 vCPUs (AMD EPYC).", "r²SCAN single point with band energies, 2 runs (38 atoms, 30 k-points): 7 s (bands at 7 k-points) and 18 s (bands at 139 k-points) on 16 vCPUs (AMD EPYC).", "r²SCAN+SOC single point with band energies, 4 runs (38 atoms, 30 k-points): from 22 s (bands at 10 k-points) to 66 s (bands at 107 k-points) on 16 vCPUs (AMD EPYC), summing to 2.7 min.", "Gaussian-process model of a hybrid's correction to the bands, 4 runs: 2 s each on 4 vCPUs (Intel Xeon), summing to 8 s.", "HSE06+SOC single point with band energies, 4 runs (38 atoms, 18 k-points, light settings): from 56 s (bands at 9 k-points) to 89 s (bands at 12 k-points) on 32 vCPUs (AMD EPYC), summing to 4.9 min.", "HSE06+SOC single point with band energies, 9 runs (38 atoms, 18 k-points, light settings): from 4.7 min (bands at 54 k-points) to 23 min (bands at 67 k-points) on 32 vCPUs (Intel Xeon), summing to 1.9 h.", "BoltzTraP2, band interpolation and Boltzmann transport, 3 runs (38 atoms, 17 bands): from 32 s (272 irreducible k-points) to 36 s (542 irreducible k-points) on 4 vCPUs (AMD EPYC), summing to 1.7 min.", "BoltzTraP2, band interpolation and search for valleys (38 atoms, 17 bands, 140 irreducible k-points): 4 s on 4 vCPUs (AMD EPYC).", "Together these used 64 vCPU-hours."]}}